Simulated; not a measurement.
{"formula": "SmRhO3", "space_group": "Pnma", "property": "phonon spectrum", "method": {"name": "harmonic phonons by finite displacements in r²SCAN", "program": "Our DFT code for the forces and phonopy 4.13 for the interpolation, with our own scripts for the force constants and sums", "known_error": "In our tests of r²SCAN on insulators without moments, the highest optical frequency at Γ, without any longitudinal shift, was typically 1.3% from the measured one (91 crystals) and the entropy at 298 K 1.2% (62), with nine in ten within about 6 and 4%, but one soft polar mode was 30% too low."}, "notes": ["The force constants are from frozen waves at 8 distinct wavevectors, on a superlattice that is at least 10 Å across.", "The LO–TO splitting is from Born charges and ε∞ found by perturbation theory in our DFT code with r²SCAN.", "The optical frequencies at Γ are without the shift of the longitudinal modes.", "The sums over the modes are given whether or not the crystal survives to each temperature, and leave out anharmonicity and thermal expansion.", "The sums also lack the part of the 4f electrons that are held in the core.", "An instability between the calculated wavevectors could be missed, as could a weak one to a uniform strain.", "The Debye temperature is that of a Debye spectrum with the same mean frequency, and can lie far from the usual one, which rests on the sound waves.", "The dispersion's lines are in the reciprocal axes of the conventional cell, and run from Γ up to the wave that doubles the primitive cell. A point with * is interpolated, which is least sure for the lowest branches, and can make a real mode imaginary. At ζ = 0 the longitudinal modes have their shift for that direction.", "Wavevectors q are in the reciprocal axes of the conventional cell.", "Our tests of these vibrations against measurement had no crystal with a partly filled 4f shell in the core.", "The remaining notes are on the crystal's structure and ground state.", "Sm is calculated as trivalent, with its 4f electrons held in the core, so their moment and levels are left out. Its PAW file is pslibrary's, regenerated with an added f projector that was set by agreement with VASP.", "Sm's empty 4f level may really lie below the conduction band, and narrow the gap."], "caution": "The crystal's structure or ground state is in some doubt; see the notes after the results.", "structure": {"cell": {"a": 5.814, "b": 7.701, "c": 5.298}, "sites": [["Sm", "4c", 0.0806, 0.25, 0.4723], ["Rh", "4a", 0, 0, 0], ["O", "4c", 0.4599, 0.25, 0.6184], ["O", "8d", 0.1938, 0.5557, 0.6813]], "relaxed_in": "r²SCAN", "starting_structure": "a measured one from the Crystallography Open Database"}, "values": {"has_imaginary_modes": false, "highest_frequency_cm-1": 638, "optical_frequencies_at_gamma_cm-1": [80, 101, 105, 115, 133, 135, 136, 139, 146, 153, 154, 161, 167, 173, 173, 226, 239, 248, 250, 254, 256, 259, 261, 266, 269, 271, 280, 309, 320, 335, 382, 403, 422, 426, 433, 466, 471, 473, 485, 493, 494, 509, 516, 517, 530, 533, 538, 560, 568, 571, 571, 573, 575, 577, 580, 615, 621], "highest_longitudinal_frequency_at_gamma_cm-1": 638, "frequencies_at_zone_boundary_cm-1": {"q = (0, 1/2, 0)": [52, 52, 67, 67, 110, 110, 116, 116, 124, 124, 143, 143, 158, 158, 168, 168, 199, 199, 222, 222, 239, 239, 250, 250, 260, 260, 264, 264, 301, 301, 308, 308, 378, 378, 408, 408, 424, 424, 470, 470, 489, 489, 498, 498, 502, 502, 513, 513, 541, 541, 558, 558, 574, 574, 575, 575, 602, 602, 626, 626], "q = (0, 0, 1/2)": [70, 70, 93, 93, 99, 99, 114, 114, 127, 127, 148, 148, 159, 159, 187, 187, 201, 201, 211, 211, 217, 217, 242, 242, 247, 247, 274, 274, 281, 281, 315, 315, 365, 365, 420, 420, 445, 445, 448, 448, 477, 477, 498, 498, 518, 518, 543, 543, 545, 545, 567, 567, 568, 568, 572, 572, 590, 590, 618, 618], "q = (1/2, 0, 1/2)": [81, 81, 91, 91, 101, 101, 102, 102, 131, 131, 141, 141, 159, 159, 168, 168, 174, 174, 202, 202, 213, 213, 236, 236, 248, 248, 262, 262, 300, 300, 346, 346, 356, 356, 424, 424, 428, 428, 450, 450, 493, 493, 494, 494, 509, 509, 535, 535, 541, 541, 569, 569, 570, 570, 573, 573, 592, 592, 617, 617], "q = (1/2, 0, 0)": [81, 81, 87, 87, 116, 116, 118, 118, 128, 128, 140, 140, 142, 142, 196, 196, 197, 197, 203, 203, 226, 226, 234, 234, 242, 242, 267, 267, 288, 288, 325, 325, 354, 354, 421, 421, 442, 442, 474, 474, 485, 485, 500, 500, 502, 502, 539, 539, 542, 542, 558, 558, 562, 562, 573, 573, 603, 603, 617, 617], "q = (1/2, 1/2, 1/2)": [84, 84, 84, 84, 99, 99, 99, 99, 142, 142, 142, 142, 164, 164, 164, 164, 209, 209, 209, 209, 215, 215, 215, 215, 242, 242, 242, 242, 327, 327, 327, 327, 382, 382, 382, 382, 446, 446, 446, 446, 487, 487, 487, 487, 524, 524, 524, 524, 550, 550, 550, 550, 580, 580, 580, 580, 608, 608, 608, 608], "q = (1/2, 1/2, 0)": [85, 85, 85, 85, 104, 104, 104, 104, 141, 141, 141, 141, 195, 195, 195, 195, 208, 208, 208, 208, 213, 213, 213, 213, 242, 242, 242, 242, 315, 315, 315, 315, 384, 384, 384, 384, 461, 461, 461, 461, 487, 487, 487, 487, 518, 518, 518, 518, 548, 548, 548, 548, 577, 577, 577, 577, 611, 611, 611, 611], "q = (0, 1/2, 1/2)": [92, 92, 95, 95, 106, 106, 116, 116, 123, 123, 124, 124, 195, 195, 198, 198, 200, 200, 207, 207, 217, 217, 218, 218, 246, 246, 255, 255, 299, 299, 315, 315, 375, 375, 405, 405, 448, 448, 454, 454, 480, 480, 490, 490, 524, 524, 528, 528, 548, 548, 566, 566, 570, 570, 573, 573, 608, 608, 609, 609]}, "dispersion_cm-1": {"(ζ, 0, 0)": {"ζ = 0": [0, 0, 0, 80, 101, 105, 117, 133, 135, 136, 139, 146, 153, 154, 161, 167, 173, 188, 227, 239, 248, 251, 254, 256, 259, 261, 266, 269, 271, 280, 309, 325, 335, 382, 414, 422, 426, 433, 466, 471, 473, 485, 493, 509, 516, 517, 519, 530, 535, 538, 560, 568, 571, 571, 573, 575, 580, 615, 621, 628], "ζ = 1/4*": [43, 51, 84, 84, 101, 108, 117, 124, 129, 134, 140, 152, 155, 159, 159, 168, 182, 183, 231, 232, 233, 237, 238, 246, 249, 259, 263, 273, 279, 282, 319, 322, 342, 373, 410, 422, 428, 458, 469, 473, 475, 478, 491, 512, 513, 515, 525, 527, 538, 541, 555, 566, 567, 570, 571, 574, 587, 616, 619, 620], "ζ = 1/2": [81, 81, 87, 87, 116, 116, 118, 118, 128, 128, 140, 140, 142, 142, 196, 196, 197, 197, 203, 203, 226, 226, 234, 234, 242, 242, 267, 267, 288, 288, 325, 325, 354, 354, 421, 421, 442, 442, 474, 474, 485, 485, 500, 500, 502, 502, 539, 539, 542, 542, 558, 558, 562, 562, 573, 573, 603, 603, 617, 617]}, "(0, ζ, 0)": {"ζ = 0": [0, 0, 0, 80, 101, 105, 115, 133, 135, 136, 139, 146, 154, 154, 167, 173, 173, 184, 226, 239, 248, 250, 254, 256, 261, 266, 269, 271, 280, 288, 309, 320, 335, 382, 403, 422, 426, 433, 466, 471, 473, 485, 493, 494, 509, 516, 517, 530, 533, 538, 560, 568, 571, 573, 575, 577, 580, 615, 621, 638], "ζ = 1/4*": [25, 34, 66, 75, 94, 102, 114, 129, 133, 135, 138, 143, 155, 160, 167, 173, 187, 188, 218, 238, 242, 248, 248, 256, 259, 260, 266, 272, 289, 291, 312, 315, 352, 388, 396, 422, 426, 426, 468, 471, 478, 489, 493, 493, 506, 511, 522, 522, 528, 544, 554, 569, 574, 574, 575, 575, 584, 614, 621, 634], "ζ = 1/2": [52, 52, 67, 67, 110, 110, 116, 116, 124, 124, 143, 143, 158, 158, 168, 168, 199, 199, 222, 222, 239, 239, 250, 250, 260, 260, 264, 264, 301, 301, 308, 308, 378, 378, 408, 408, 424, 424, 470, 470, 489, 489, 498, 498, 502, 502, 513, 513, 541, 541, 558, 558, 574, 574, 575, 575, 602, 602, 626, 626]}, "(0, 0, ζ)": {"ζ = 0": [0, 0, 0, 80, 101, 105, 115, 134, 135, 136, 139, 146, 153, 161, 167, 173, 173, 183, 226, 239, 250, 254, 254, 256, 259, 261, 266, 269, 280, 282, 309, 320, 335, 382, 403, 422, 426, 436, 466, 471, 473, 485, 493, 494, 514, 516, 517, 533, 538, 540, 568, 571, 571, 573, 575, 577, 580, 614, 615, 621], "ζ = 1/4*": [34, 56, 84, 91, 92, 108, 109, 120, 125, 128, 136, 156, 160, 165, 174, 175, 176, 188, 225, 228, 238, 240, 243, 247, 251, 256, 275, 275, 275, 293, 304, 318, 345, 378, 409, 425, 428, 431, 468, 468, 478, 483, 488, 496, 511, 522, 530, 536, 538, 547, 566, 570, 570, 571, 572, 575, 580, 607, 616, 619], "ζ = 1/2": [70, 70, 93, 93, 99, 99, 114, 114, 127, 127, 148, 148, 159, 159, 187, 187, 201, 201, 211, 211, 217, 217, 242, 242, 247, 247, 274, 274, 281, 281, 315, 315, 365, 365, 420, 420, 445, 445, 448, 448, 477, 477, 498, 498, 518, 518, 543, 543, 545, 545, 567, 567, 568, 568, 572, 572, 590, 590, 618, 618]}}, "density_of_states": {"bin_width_cm-1": 40, "percent_of_modes": [0, 3, 10, 8, 8, 10, 8, 5, 3, 3, 5, 5, 9, 9, 10, 5]}, "mean_frequency_cm-1": 338, "mean_frequency_by_element_cm-1": {"Sm": 138, "Rh": 240, "O": 438}, "debye_temperature_of_the_mean_frequency_K": 649, "widest_gap_cm-1": 0, "zero_point_energy_meV_per_atom": 62.9, "vibrational_free_energy_meV_per_atom": {"50 K": 63, "100 K": 61, "200 K": 52, "298 K": 34, "600 K": -55, "1000 K": -229}, "vibrational_entropy_J_per_K_mol_atoms": {"50 K": 1.3, "100 K": 5.1, "200 K": 13.2, "298 K": 20.3, "600 K": 35.5, "1000 K": 47.7}, "isochoric_heat_capacity_J_per_K_mol_atoms": {"50 K": 3.1, "100 K": 8.2, "200 K": 15.6, "298 K": 19.5, "600 K": 23.3, "1000 K": 24.3}, "isochoric_specific_heat_at_298_K_J_per_g_K": 0.324, "mean_on_site_force_constant_N_per_m": {"Sm": 216, "Rh": 442, "O": 199}, "rms_displacement_along_one_axis_at_298_K_Å": {"Sm": 0.066, "Rh": 0.054, "O": 0.077}, "rms_displacement_along_one_axis_at_0_K_Å": {"Sm": 0.031, "Rh": 0.03, "O": 0.054}, "rms_displacement_by_axis_at_298_K_Å": {"Sm": {"a": 0.061, "b": 0.069, "c": 0.069}, "Rh": {"a": 0.052, "b": 0.054, "c": 0.056}, "O": {"a": 0.074, "b": 0.08, "c": 0.076}}}, "ground_state": {"method": "r²SCAN", "program": "our DFT code", "energy_above_hull_meV_per_atom": 0, "magnetic_order_without_4f_moments": "none"}, "notes_on_the_results": {"notes": ["The zone's boundary is listed only where a wave doubles the cell. The softest mode there has 54% of its kinetic energy on Sm, 30% on Rh and 16% on O, and moves the atoms mostly along c.", "The spectrum has no gap wider than 6 cm⁻¹.", "The remaining notes are on the crystal's structure and ground state.", "In our tests on compounds of Rh, Ir, Pd, Pt or Au with oxygen or a halogen, so narrow a gap in r²SCAN was typically 45 to 65% narrower than HSE06's, which may itself be too wide."]}, "run_times": {"this_property": ["Our DFT code, r²SCAN single point (20 atoms, 128 k-points): 26 s on 4 vCPUs (AMD EPYC).", "Our DFT code, r²SCAN single point, 80 runs: from 17 s (20 atoms, 128 k-points) to 51 s (40 atoms, 4×4×4 k-mesh) on 16 vCPUs (AMD EPYC), summing to 47 min.", "Our DFT code, r²SCAN DFPT permittivity and Born charges with their ground state (20 atoms, 96 k-points, 384-point k-mesh for the field's response in a reduced basis): 4.2 min on 16 vCPUs (AMD EPYC).", "phonopy, phonon spectrum and thermal properties from given force constants (20 atoms): 4 s on 4 vCPUs (AMD EPYC).", "phonopy, phonon density of states from given force constants (20 atoms): 3 s on 4 vCPUs (AMD EPYC).", "phonopy, phonon dispersion from given force constants (20 atoms): 3 s on 4 vCPUs (AMD EPYC).", "Together these used 14 vCPU-hours."]}}